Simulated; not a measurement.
{"formula": "RbSn2VF8", "space_group": "P-1", "property": "relaxed structure and formation energy", "method": {"name": "r²SCAN+U+rVV10 (U = 1 eV on V)", "program": "dft", "known_error": "On oxides and halides with a U in our tests, it missed measured formation enthalpies by 0.03 eV per atom and volumes by 2% on average; but in 131 F-rich crystals, r²SCAN+rVV10, mostly without a U, made every volume smaller than the measured one, by 6% on average. Its competing phases and elements may have used any of our builds. Put on one zero, their energies agreed within 0.13 meV per atom in nine of ten, but about one magnetic run in fifty ended in another state."}, "notes": ["The values with spin–orbit coupling rest on a further run, with no atom moved and the spins started along c. All the others leave it out.", "The hull is built from a list of measured and predicted phases of these elements, in the same method. Most of those were relaxed by a learned potential and then loosely by DFT, which in a few left the potential's cell as it was.", "The energies of the metals with a U, and of O₂, F₂ and Cl₂, each have a shift that is fitted to measured formation enthalpies.", "In our tests on fluorides of Cr and Co, the method favoured the metal's higher valence by about 0.2 eV per metal atom, which bears on the energy above the hull.", "A label such as F1 counts that element's sites, in the structure's order.", "The formation energy is relative to bcc Rb, grey Sn, V's fitted energy and F₂'s fitted energy.", "In our tests on five chlorides and bromides, the gap in r²SCAN with a U was up to 1.5 eV too narrow. We have tested no fluoride, whose gap may be several eV too narrow.", "r²SCAN+U+rVV10 can choose the wrong magnetic order, or give one to a crystal that really has none."], "caution": "Some of these results are doubtful; see the notes after them.", "structure": {"cell": {"a": 4.946, "b": 6.323, "c": 7.343, "alpha": 108.37, "beta": 116.89, "gamma": 83.24}, "sites": [["Rb", "1a", 0, 0, 0], ["Sn", "2i", 0.5194, 0.5506, 0.2558], ["V", "1b", 0, 0, 0.5], ["F", "2i", 0.0527, 0.2495, 0.4243], ["F", "2i", 0.3621, 0.1409, 0.772], ["F", "2i", 0.2425, 0.8299, 0.3665], ["F", "2i", 0.2092, 0.5581, -0.0674]], "relaxed_in": "r²SCAN+U+rVV10 (U = 1 eV on V)", "before_relaxation": {"source": "a calculated one from the Alexandria database", "space_group": "P-1", "cell": {"a": 5.337, "b": 5.503, "c": 7.689, "alpha": 96.58, "beta": 90.5, "gamma": 93.47}, "sites": [["Rb", "1a", 0, 0, 0], ["Sn", "2i", 0.499, 0.519, 0.2641], ["V", "1b", 0, 0, 0.5], ["F", "2i", 0.1324, 0.2266, 0.3426], ["F", "2i", 0.2406, 0.1466, 0.7017], ["F", "2i", 0.2521, 0.7678, 0.4166], ["F", "2i", 0.308, 0.6314, 0.05]]}}, "values": {"formation_energy_eV_per_atom": -2.802, "energy_above_hull_meV_per_atom": 21, "band_gap_eV": 1.79, "gap_is_direct": false, "least_direct_gap_eV": 1.86, "density_g_per_cm3": 4.49, "volume_Å3_per_atom": 16.19, "magnetic_order": "ferromagnetic", "kind_of_order_is_decided_in_this_method": false, "net_moment_μB_per_formula_unit": 2.0, "formation_energy_with_spin_orbit_eV_per_atom": -2.797, "band_gap_with_spin_orbit_eV": 1.79, "dimensions_of_bonding": 3, "is_polar": false, "nearest_neighbours_Å": {"V–F": 1.91, "Sn–F": 2.18, "Rb–F": 2.83}, "neighbours": {"Rb": "10 F at 2.83 to 3.29 Å", "Sn": "5 F at 2.18 to 2.42 Å", "V": "6 F (4 at 1.91 and 2 at 2.00 Å) [VF₆ octahedron, angles 82 to 98°]", "F1 and F3": "1 V at 1.91 Å, 1 Sn at 2.28 to 2.42 Å (V–F–Sn 102 to 162°) and 1 Rb at 2.90 to 2.92 Å", "F2": "1 V at 2.00 Å, 1 Sn at 2.20 Å (V–F–Sn 107°) and 2 Rb at 3.01 and 3.29 Å", "F4": "2 Sn at 2.18 and 2.25 Å (106° apart) and 1 Rb at 2.83 Å"}, "shortest_distances_of_other_pairs_Å": {"Sn–V": 3.39, "Sn–Sn": 3.52, "Rb–V": 3.67, "Rb–Sn": 3.93}, "lowest_mixture_of_other_formulas": [{"formula": "RbVF4", "space_group": "Pbcm", "share_of_atoms": 0.5, "formation_energy_eV_per_atom": -3.22, "structure_is_by_analogy": true}, {"formula": "SnF2", "space_group": "Pbcn", "share_of_atoms": 0.5, "formation_energy_eV_per_atom": -2.426, "structure_is_from": "our own calculations"}], "energy_above_that_mixture_meV_per_atom": 21}, "notes_on_the_results": {"notes": ["DFT reaches this structure both by itself and after a learned potential has taken the relaxation's first steps. No distortion of lower symmetry was looked for, except any that an order of spins or orbitals brings, so the crystal may be unstable against one.", "The lowest orders that were compared lie within 1 meV per magnetic atom of each other, so in this method the crystal would order only below about 10 K, if at all, unless other pairs of spins couple more strongly.", "The crystal's relaxation moved far from the starting structure.", "Through its 5 F, Sn shares edges with 1 Sn and 1 V, and a corner with 1 V. Through its 6 F, V shares edges with 2 Sn, and corners with 2 Sn. That count leaves out Rb.", "The crystal's strongest bonds, judged by their lengths, formed layers before its relaxation, and now form a three-dimensional network. A bond that joins them, Sn–F, has shortened from 2.70 to 2.25 Å.", "The SnF₂ in the mixture lies 5 meV per atom below a measured form, which is in space group C2/c (COD 1523455).", "The magnetic order is undecided, since the lowest states are too close to rank with confidence.", "The gap depends on the order: in r²SCAN+U+rVV10 and on the same k-points, another state, with opposed spins and no net moment, has a gap that is 0.06 eV wider.", "Occupations of the d shells' natural orbitals, out of 1 for each spin, with U = 1 eV on V: V, majority 0.99 × 2, 0.23, 0.17, 0.13 and minority 0.20, 0.16, 0.10, 0.07, 0.06.", "The electrons with a U may settle in several states, and this is the lowest that a search found in this cell.", "The band gap is indirect, from the zone-boundary point k = (0, 0.5, 0) to the zone-boundary point k = (0.5, 0, 0). Both edges of the gap belong to the majority spin. The least direct gap within one spin lies at the zone-boundary point k = (0, 0.5, 0). Here k is in the reciprocal axes of the conventional cell."]}, "run_times": {"relaxation_and_ground_state": ["The learned potential PET-OMat, first guess at the structure, which DFT may not use (12 atoms): 14 s on 4 vCPUs (AMD EPYC).", "r²SCAN+U+rVV10 single point, 19 runs: from 7 s (12 atoms, 36 k-points, light settings) to 1.7 min (12 atoms, 240 k-points, spin-polarised) on 4 vCPUs, summing to 8.8 min.", "r²SCAN+U+rVV10 single point, 9 runs (spin-polarised): from 7 s (12 atoms, 96 k-points, light settings) to 58 s (24 atoms, 120 k-points) on 16 vCPUs, summing to 2.6 min.", "r²SCAN+U+rVV10 search for the lowest filling of the orbitals, 3 runs (12 atoms, 12 k-points, spin-polarised, light settings): 35 to 37 s each on 4 vCPUs, summing to 1.8 min.", "r²SCAN+U+rVV10 relaxation, 3 runs (12 atoms, spin-polarised): from 23 s (45 k-points, 2 steps) to 85 s (45 k-points, 11 steps) on 4 vCPUs, summing to 2.3 min.", "r²SCAN+U+rVV10 relaxation (12 atoms, 36 k-points, spin-polarised, 2 steps): 15 s on 16 vCPUs (AMD EPYC).", "r²SCAN+U+rVV10 single point with band energies (12 atoms, 240 k-points, bands at 185 k-points, spin-polarised): 4 s on one H100 GPU.", "r²SCAN+U+rVV10 single point with band energies, 2 runs (12 atoms, 240 k-points, spin-polarised): 22 s (bands at 30 k-points) and 42 s (bands at 60 k-points) on 16 vCPUs.", "r²SCAN+U+rVV10 single point with band energies (12 atoms, 36 k-points, bands at 18 k-points, spin-polarised): 15 s on 4 vCPUs (Intel Xeon 6975P-C).", "r²SCAN+U+rVV10+SOC single point with band energies (12 atoms, 36 k-points, bands at 18 k-points): 46 s on 16 vCPUs (AMD EPYC).", "Together these used 2.1 vCPU-hours and 4 s of an H100."]}}